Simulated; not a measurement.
{"material": "amorphous Si₈₁Y₁₉ oxynitride with 77% N", "family": "silicate glasses and oxynitrides", "design": {"base": "Si", "second": "Y", "second_percent": 19, "third": null, "third_percent": 0, "fourth": null, "fourth_percent": 0, "nitrogen": 77}, "nominal_atomic_percent": {"N": 44.59, "O": 13.32, "Si": 34.1, "Y": 8.0}, "method": "One cell of this glass, which learned potentials quenched from the melt and DFT then relaxed. One cell's values scatter about the glass's. Springs kept the hot anions from pairing. So fast a quench leaves more disorder than a real glass has, and the composition may really crystallise or unmix. VASP then calculated the cells in r²SCAN+rVV10 at one k-point, without spin. A cell counts as relaxed if no force is over 0.15 eV/Å. A learned potential proposes how the ions follow a strain or a field, and directions in which it slides are pinned. That can leave one cell's modulus a fifth too high. The moduli are Voigt's averages, an upper bound. Neighbours are counted within 1.32 times the cation's usual distance to its three nearest anions, and their means are over the cations. The mean bond length averages each kind of bond's median. The formation energy is from the elements' crystals and molecules, whose runs had their own cutoff and k-meshes, with no correction. The electrons' responses are plain r²SCAN's. The spectrum is of independent electrons on a finer mesh, with the empty bands raised by HSE06's shift. Tauc's line is fitted where α is 30,000 to 200,000 per cm, and no gap is given where it ends well below the cells' lowest transitions. The index is at 633 nm, from ε∞ in a finite field, with that spectrum's dispersion.", "check_against_measurements": {"summary": "Against measurements on dense films and bulk glasses of oxides and oxynitrides, this method's mean error, and its root-mean-square error in a change, were: density 1% low and 5% (45 cases); Young's modulus 18% low and 21% (29 cases); index 1% high and 3% (34 cases); dielectric constant κ 3% low and 37% (76 cases); Tauc gap 13% low and 23% (31 cases, and 1 with no value). Over amorphous materials of all sorts, they were 1% high and 2% for 50 bond lengths, and 1% high and 13% for 53 coordination numbers. No formation energy or thermal conductivity was compared.", "properties": {"density": {"bar": "met", "least_change_taken_as_resolved": "12%"}, "Young's modulus": {"bar": "missed, with an error in a change of 21% (23% among films), against a bar of 11% and 64% for predicting no change", "least_change_taken_as_resolved": "26%"}, "refractive index": {"bar": "missed, with an error in a change of 4.1% among films, against a bar of 3.5% and 19% for predicting no change", "least_change_taken_as_resolved": "7%"}, "dielectric constant κ": {"bar": "missed, with an error in a change of 37% (45% among films), against a bar of 15% and 90% for predicting no change", "least_change_taken_as_resolved": "45%"}, "Tauc gap": {"bar": "missed, with an error in a change of 23%, against a bar of 9% and 39% for predicting no change", "least_change_taken_as_resolved": "26%"}, "mean bond length": {"bar": "missed, with an error in a change of 2.7% among films, against a bar of 2% and 22% for predicting no change", "least_change_taken_as_resolved": "4%"}, "mean coordination number": {"bar": "missed, with an error in a change of 13% (15% among films), against a bar of 10% and 69% for predicting no change", "least_change_taken_as_resolved": "17%"}}}, "atoms_in_the_cell": {"N": 46, "O": 13, "Si": 35, "Y": 8}, "density_g_per_cm3": 3.544, "youngs_modulus_gpa": 181.193, "mean_coordination": 4.581, "mean_bond_length_angstrom": 1.922, "formation_energy_ev_per_atom": -1.635, "bulk_modulus_gpa": 130.276, "shear_modulus_gpa": 71.437, "failures": [], "structure_from_the_learned_potential": {"cubic_cell_side_angstrom": 10.61, "positions_angstrom": {"N": [[7.137, 4.943, 9.626], [3.509, 2.794, 6.059], [4.706, 10.357, 3.066], [9.771, 4.141, 6.032], [2.511, 8.158, 0.428], [7.306, 7.254, 0.157], [8.265, 3.499, 3.607], [9.944, 6.254, 0.034], [6.451, 1.998, 9.885], [2.269, 0.582, 7.105], [9.829, 4.492, 8.976], [7.494, 10.374, 8.256], [5.93, 6.15, 5.938], [7.931, 7.859, 5.368], [9.442, 9.471, 4.113], [2.993, 7.898, 6.949], [3.966, 9.569, 8.996], [1.113, 6.542, 8.33], [8.808, 8.197, 1.774], [2.857, 2.63, 2.94], [7.484, 7.363, 8.028], [6.725, 8.911, 3.081], [1.506, 4.624, 10.511], [9.955, 0.85, 6.976], [6.344, 2.821, 5.251], [4.252, 7.619, 3.957], [0.062, 9.932, 1.175], [5.607, 8.815, 6.799], [5.163, 8.159, 1.255], [3.535, 5.217, 7.352], [0.835, 0.178, 9.297], [7.338, 10.581, 5.456], [4.08, 4.837, 4.465], [3.593, 1.808, 9.377], [4.708, 1.39, 1.352], [9.02, 0.95, 9.891], [10.589, 2.174, 2.411], [8.241, 2.701, 7.916], [5.076, 0.886, 7.114], [4.915, 7.226, 9.255], [1.087, 8.29, 2.763], [9.063, 3.843, 0.948], [9.394, 8.806, 9.647], [1.73, 5.45, 5.692], [6.88, 10.221, 0.774], [0.408, 4.462, 3.418]], "O": [[9.913, 6.508, 4.897], [0.736, 8.411, 5.743], [4.756, 3.836, 10.59], [1.091, 2.198, 4.979], [6.324, 5.918, 3.332], [5.612, 3.471, 7.77], [0.679, 2.731, 8.104], [5.53, 3.526, 2.665], [7.004, 1.346, 2.904], [3.657, 5.181, 1.96], [9.55, 8.722, 7.084], [2.382, 0.085, 1.786], [2.814, 0.437, 4.432]], "Si": [[5.943, 0.432, 2.044], [5.026, 8.69, 2.936], [7.703, 9.273, 4.418], [5.11, 6.227, 4.447], [8.825, 4.891, 10.294], [6.307, 10.374, 6.772], [5.217, 2.506, 6.446], [1.671, 9.28, 1.423], [6.589, 6.687, 9.31], [2.486, 1.495, 5.617], [6.679, 7.516, 6.465], [1.18, 2.824, 3.407], [9.792, 3.547, 7.582], [3.953, 3.966, 3.028], [0.795, 1.079, 7.865], [10.146, 10.272, 10.231], [10.091, 8.988, 2.555], [3.208, 4.5, 5.869], [4.363, 8.285, 7.873], [4.818, 2.19, 10.507], [0.486, 5.557, 9.512], [8.429, 8.773, 8.244], [8.739, 1.075, 8.109], [6.707, 2.806, 3.633], [6.86, 3.328, 8.807], [9.555, 3.57, 2.533], [0.212, 5.118, 5.07], [7.325, 0.552, 10.069], [2.286, 6.327, 7.127], [4.124, 8.371, 10.452], [3.497, 0.924, 2.592], [9.739, 8.155, 5.449], [3.735, 0.554, 8.272], [9.02, 7.608, 0.23], [7.045, 8.545, 1.408]], "Y": [[0.248, 2.614, 0.103], [1.713, 6.177, 1.656], [3.194, 4.004, 9.072], [9.067, 1.403, 4.911], [1.119, 8.767, 8.017], [7.827, 5.247, 5.052], [2.542, 8.811, 4.739], [5.768, 5.45, 1.251]]}}, "structure_relaxed_by_dft": {"cubic_cell_side_angstrom": 10.606, "positions_angstrom": {"N": [[7.14, 4.934, 9.607], [3.515, 2.792, 6.069], [4.699, 10.349, 3.071], [9.755, 4.113, 6.006], [2.51, 8.164, 0.422], [7.309, 7.249, 0.15], [8.247, 3.519, 3.583], [9.956, 6.242, 0.052], [6.442, 1.996, 9.884], [2.271, 0.583, 7.106], [9.82, 4.518, 8.946], [7.491, 10.358, 8.261], [5.932, 6.135, 5.927], [7.93, 7.851, 5.359], [9.435, 9.473, 4.114], [2.987, 7.903, 6.942], [3.971, 9.564, 8.996], [1.128, 6.555, 8.342], [8.806, 8.185, 1.778], [2.85, 2.628, 2.933], [7.485, 7.353, 8.021], [6.729, 8.915, 3.077], [1.516, 4.61, 10.496], [9.959, 0.855, 6.99], [6.356, 2.803, 5.243], [4.248, 7.618, 3.968], [0.055, 9.938, 1.181], [5.604, 8.804, 6.79], [5.166, 8.158, 1.257], [3.557, 5.236, 7.345], [0.841, 0.19, 9.306], [7.336, 10.578, 5.47], [4.066, 4.833, 4.452], [3.579, 1.801, 9.392], [4.707, 1.392, 1.365], [9.013, 0.949, 9.894], [10.567, 2.151, 2.43], [8.241, 2.699, 7.921], [5.074, 0.88, 7.121], [4.92, 7.232, 9.253], [1.085, 8.293, 2.764], [9.068, 3.819, 0.93], [9.398, 8.799, 9.647], [1.724, 5.421, 5.713], [6.871, 10.217, 0.771], [0.404, 4.456, 3.416]], "O": [[9.916, 6.503, 4.909], [0.738, 8.413, 5.739], [4.755, 3.84, 10.581], [1.093, 2.202, 4.986], [6.31, 5.923, 3.317], [5.608, 3.462, 7.76], [0.686, 2.744, 8.104], [5.521, 3.53, 2.656], [7.012, 1.342, 2.901], [3.637, 5.188, 1.95], [9.541, 8.711, 7.082], [2.376, 0.088, 1.782], [2.817, 0.449, 4.429]], "Si": [[5.943, 0.423, 2.049], [5.03, 8.683, 2.944], [7.698, 9.278, 4.421], [5.097, 6.22, 4.443], [8.827, 4.882, 10.285], [6.305, 10.363, 6.781], [5.223, 2.492, 6.438], [1.665, 9.277, 1.419], [6.59, 6.674, 9.298], [2.489, 1.5, 5.624], [6.676, 7.505, 6.461], [1.172, 2.819, 3.408], [9.783, 3.55, 7.573], [3.938, 3.966, 3.015], [0.803, 1.088, 7.87], [10.142, 10.27, 10.235], [10.085, 8.991, 2.561], [3.22, 4.499, 5.871], [4.361, 8.28, 7.866], [4.812, 2.187, 10.512], [0.489, 5.554, 9.502], [8.425, 8.763, 8.248], [8.736, 1.069, 8.115], [6.695, 2.808, 3.616], [6.851, 3.323, 8.806], [9.545, 3.559, 2.519], [0.216, 5.106, 5.066], [7.321, 0.557, 10.077], [2.291, 6.326, 7.131], [4.121, 8.368, 10.451], [3.494, 0.92, 2.599], [9.734, 8.16, 5.444], [3.733, 0.554, 8.279], [9.027, 7.596, 0.235], [7.046, 8.54, 1.403]], "Y": [[0.288, 2.586, 0.107], [1.691, 6.169, 1.647], [3.196, 4.001, 9.059], [9.042, 1.463, 4.927], [1.112, 8.779, 7.998], [7.838, 5.285, 5.003], [2.543, 8.82, 4.736], [5.751, 5.455, 1.243]]}}, "run_times": ["melt and quench on the learned potential PET-MAD-S 1.6 (with VASP's single points, to correct its pressure), 6 runs (100 to 102 atoms): 5,877 to 6,964 s each on 4 vCPUs (AMD EPYC).", "r²SCAN+rVV10 relaxation in VASP, 6 runs (100 to 102 atoms): 246 to 10,590 s each on 16 vCPUs (AMD EPYC).", "r²SCAN response to a field in VASP, with no result: 817 s on 16 vCPUs (AMD EPYC).", "r²SCAN+rVV10 elastic constants in VASP, 6 runs (100 to 102 atoms): 525 to 10,661 s each on 16 vCPUs (AMD EPYC, Intel Xeon).", "HSE06 levels in VASP, 4 runs (100 to 102 atoms): 175 to 1,946 s each on 16 vCPUs (AMD EPYC).", "r²SCAN optical spectrum in VASP, 4 runs (100 to 102 atoms): 396 to 1,347 s each on 16 vCPUs (AMD EPYC).", "r²SCAN response to a field in VASP, 3 runs (100 to 102 atoms): 668 to 1,153 s each on 16 vCPUs (AMD EPYC, Intel Xeon).", "r²SCAN+rVV10 force constants in VASP, 3 runs (100 to 102 atoms): 470 to 1,058 s each on 16 vCPUs (AMD EPYC)."]}